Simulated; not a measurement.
{"formula": "Cd2MnNpO6", "space_group": "R-3", "property": "effective masses", "method": {"name": "r²SCAN+U without spin–orbit coupling or phonons, as the bare bands' conductivity masses, averaged over each edge's carriers at 300 K", "program": "The DFT code and BoltzTraP2 26.3.1", "known_error": "We have no test on magnets or on bands as narrow as its electrons', whose masses depend strongly on the functional and the U, and whose real carriers often hop as small polarons."}, "notes": ["A carrier's mass is the harmonic mean over directions.", "The distance to the next band is the least at one k-point, among the states within 0.1 eV of the edge.", "A density-of-states mass is that of one band with both spins which would hold as many carriers.", "The moments are held in their order, which a real crystal may have lost at 300 K. Another order, even of nearly the same energy, can halve or double a heavy mass.", "These masses can depend strongly on the U, and with the same U two codes differed by a quarter in one of our tests. Real carriers in such a crystal may hop as small polarons, which are left out.", "In reality an actinide's 5f bands are much changed by spin–orbit coupling and by correlation, which are left out, so the figures for any edge that is made of them are only a rough guide.", "Coordinates of k are in the reciprocal axes of the conventional cell.", "The remaining notes are on the crystal's structure and ground state.", "A partly filled 5f shell has several states in r²SCAN, and a calculation can end in one that is up to 0.1 eV per atom above the lowest, with another gap and another ranking of the magnetic orders.", "The ground state's moments on neptunium are the spins alone, without the orbital moments that spin–orbit coupling brings. The real moments on neptunium, and their order, may be quite different, or they may vanish.", "r²SCAN puts the filled 5f levels of neptunium too high and the empty ones too low, so the real gap may be much wider than r²SCAN's, as it was by 1.5 to 2 eV in our tests of three dioxides.", "r²SCAN+U can choose the wrong magnetic order, or give one to a crystal that really has none."], "caution": "Some of these results are doubtful; see the notes after them.", "structure": {"cell": {"a": 5.6, "c": 14.459}, "sites": [["Cd", "6c", 0, 0, 0.2734], ["Mn", "3a", 0, 0, 0], ["Np", "3b", 0, 0, 0.5], ["O", "18f", 0.0139, 0.3948, 0.2529]], "relaxed_in": "r²SCAN+U (U = 1.7 eV on Mn)", "starting_structure": "a calculated one from the Alexandria database"}, "values": {"electron_mass_mₑ": 3.2, "electron_masses_by_direction_mₑ": {"in the ab plane": 3.4, "along c": 2.9}, "electron_density_of_states_mass_mₑ": 2.1, "effective_density_of_conduction_states_at_300_K_per_cm3": 7.4e+19, "conduction_bottom_at": "zone-boundary point k = (0, 0, 1.5)", "distance_to_the_next_conduction_band_of_its_spin_eV": 0.27, "distance_to_the_conduction_bottom_of_the_other_spin_eV": 0.43, "hole_mass_mₑ": 1.4, "hole_masses_by_direction_mₑ": {"in the ab plane": 1.6, "along c": 1.1}, "hole_density_of_states_mass_mₑ": 2.0, "effective_density_of_valence_states_at_300_K_per_cm3": 7e+19, "valence_top_at": "zone-boundary point k = (0, 0.5, 1)", "distance_to_the_next_valence_band_of_its_spin_eV": 0.34, "distance_to_the_valence_top_of_the_other_spin_eV": 1.65}, "ground_state": {"method": "r²SCAN+U", "program": "dft", "energy_above_hull_meV_per_atom": 29, "magnetic_order": "ferromagnetic"}, "notes_on_the_results": {"notes": ["The gap of these bands, 1.01 eV, is well under HSE06's, 1.78, so their edges may be other states than the real ones, or have other shapes."]}, "run_times": {"this_property": ["r²SCAN+U single point with band energies, 5 runs (10 atoms, 7×7×7 k-mesh, spin-polarised): from 16 s (bands at 297 k-points) to 45 s (bands at 264 k-points) on 16 vCPUs, summing to 2.1 min.", "BoltzTraP2, band interpolation and Boltzmann transport (10 atoms, 7 bands, 595 irreducible k-points): 9 s on 4 vCPUs (Intel Xeon).", "Together these used 35 vCPU-minutes."]}}